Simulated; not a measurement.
{"what": "Modifying a surface, as before an etch: added HCl, on α-cristobalite SiO₂(101) with 4.9 single silanols per nm²", "coverage": "6 HCl molecules in the cell, which is 3.7 per nm², or 3/2 for each (1×1) cell of the unreconstructed face", "series": "The coverage changes, through 1, 2, 4, 6 and 8 in the cell.", "method": "Plane-wave PAW DFT in our DFT code, with a smooth cutoff centred on 570 eV, a Γ-centred 2×2 mesh, a dipole correction, and Gaussian smearing of 0.02 eV, extrapolated to zero. Slabs and gases were relaxed in r²SCAN+rVV10. RPBE, rev-vdW-DF2 and HSE06 are single points on the r²SCAN+rVV10 structures and lattice, and of those only rev-vdW-DF2 has dispersion. The cell keeps the untreated lattice, so a modified layer can be strained. Energies have no zero-point, thermal or spin–orbit terms, and none is a barrier. Each slab's energy had a search for lower electronic states, spin-polarised ones included (a lighter one in HSE06). Each gas is the lowest of a few shapes, in each functional's own lowest spin, which needn't be the measured ground state.", "starting_surface": "H₁₆O₆₄Si₃₂, over 163.2 Å². The slab was cut from the bulk crystal, with two sheets of tetrahedra. Its lowest layers are held at the bulk's places, and their cut bonds are capped with H. Its top was annealed with the learned potential PET-MAD-S 1.6, and r²SCAN+rVV10 then chose among several forms.", "search": "Basin hopping with short anneals, on the learned potentials PET-MAD-XS and PET-MAD-S (1.6), which have no spin, tried 11,211 structures, with the added atoms on the surface, in its bonds and beneath it. From the lowest, 200 more were tried on another learned potential. The lowest structures with other added elements were also tried here, first on a learned potential. The surface's own atoms could move, but none was added or lost. A structure didn't count if a molecule had come off (but for a hydride that hydrogen bonds hold), if two like added atoms had bonded, if one lay among the held atoms, or if it stood over 6 Å above the starting top. DFT calculated 20 of them and relaxed 18, with PET-MAD-S choosing the optimiser's steps. The lowest in this cell needn't be the real surface's form, nor one that it can reach.", "known_errors": "This surface's values haven't been checked against measurements. On elemental metals, r²SCAN+rVV10 overbound 14 measured adatoms by a mean 12% of their bonds (0.41 eV), and RPBE erred by 5%. Against nine measured enthalpies of reactions among main-group gases, the bare electronic energies were off by a mean 2% (0.16 eV) in r²SCAN+rVV10, 8% in RPBE, 5% in rev-vdW-DF2 and 2% in HSE06. Against four of tungsten's fluorides, which also lack spin–orbit coupling, r²SCAN+rVV10 overbound by a mean 7% (0.9 eV). Removal energies haven't been checked against measurements, and aren't etch rates. They can jump by several eV between coverages, with how well the hole heals. Of about 1,600 whose remaining atoms another calculation also reached, a fifth were over 10% lower with the rest in its lowest known form. RPBE's removal energies can be far below the others'. In one test each on Si, TiN and HfO₂, relaxing the slabs in RPBE at its own volume raised them by 1, 5 and 19% (up to 0.65 eV), which closed under a fifth of that difference. A second search, twice as hard and from another seed, ended over 0.05 eV a cell above or below the first in 3 of 78 plain overlayers, and in 33 of 76 rebuilt layers. Those 33 differed by a median 3% of the mean reaction energy (0.04 eV), and four by over 10%. On the same structures and one k-point, VASP differed from our DFT code by a mean 0.7% in both 173 reaction energies (0.01 eV) and 100 removal energies (0.03 eV).", "lowest_structure_in_r²SCAN+rVV10": "The added atoms lie on the surface, and break none of its back bonds. Still whole: 2 of the 6 HCl. Formed, and still on the surface: 2 H₃O⁺.", "reaction_energies_eV (negative is downhill)": [{"reaction": "HCl(g) → HCl(surface, split or whole)", "mean_from_the_starting_surface": {"r²SCAN+rVV10": -0.54, "RPBE": -0.12, "rev-vdW-DF2": -0.49, "HSE06": -0.34}, "methods_on_its_sign": "they agree", "mean_from_4_to_6_in_the_cell": {"r²SCAN+rVV10": -0.54, "RPBE": 0.03, "rev-vdW-DF2": -0.48, "HSE06": -0.26}}], "taking_off_an_atom": {"about": "The energy to take one atom of the surface into the gas, alone or with ligands from within 5 Å. PET-MAD-S ranked up to 12 unlike atoms that have enough within that reach, mostly with only their own and the nearest others, and DFT relaxed what the easiest of those left behind. That had no further search, so each value is an upper bound on its reaction's energy in this cell. A lone atom was taken from a modified site. Bonds and moves are net changes, since a like atom can drop into the hole. Only these products were tried.", "from_this_surface": [{"leaves_as": "H₂O(g)", "its_unpaired_electrons_in_r²SCAN+rVV10": 0, "energy_eV": {"r²SCAN+rVV10": 1.15, "RPBE": 0.44, "rev-vdW-DF2": 1.03, "HSE06": 0.86}, "methods_on_the_sign": "they agree", "bonds_cut": {"Si–O": 1, "Cl–H": 1}, "net_bonds_gained_by_the_rest": {"Si–Cl": 1, "Cl–H": 1, "O–H": -1}, "its_ligands": "It had 1 of its 2 ligands, and took 1 from other atoms.", "atoms_tried": 12, "largest_move_of_the_rest_Å": 2.95}]}, "the_modified_layer": {"about": "All in r²SCAN+rVV10, as means over each group. For the surface's own atoms, two numbers are the values before and after the modification. Bonds are judged by distance. A back bond joins two of the starting surface's atoms, other than H and terminal groups, and counts as broken once it's 25% longer or another atom has gone into it. ICOHP (more negative for a stronger covalent bond, and not a bond energy) and the bond order ICOBI come from our DFT code's own, still provisional projection, and compare only between bonds of the same elements. Bader's charges are left out where their basins are in doubt. Löwdin's depend on the projection, and show only trends.", "added_atoms": [{"atoms": "2 Cl, bonded to 1 H", "height_over_those_Å": 0.43, "Bader_charge_e": -0.46, "Löwdin_charge_e": -0.25, "Cl–H": {"length_Å": 1.371, "ICOHP_eV": -6.5, "ICOBI": 0.72}}, {"atoms": "2 Cl, held by hydrogen bonds alone", "Bader_charge_e": -0.71, "Löwdin_charge_e": -0.54}, {"atoms": "2 Cl, bonded to 1 Si", "height_over_those_Å": 1.92, "Bader_charge_e": -0.78, "Löwdin_charge_e": -0.22, "Cl–Si": {"length_Å": 2.024, "ICOHP_eV": -8.25, "ICOBI": 0.92}}, {"atoms": "4 H, bonded to 1 O", "height_over_those_Å": -0.38, "Bader_charge_e": 0.68, "Löwdin_charge_e": 0.41, "H–O": {"length_Å": 1.024, "ICOHP_eV": -8.34, "ICOBI": 0.63}}, {"atoms": "2 H, bonded to 1 Cl", "height_over_those_Å": -0.43, "Bader_charge_e": 0.4, "Löwdin_charge_e": 0.23, "H–Cl": {"length_Å": 1.371, "ICOHP_eV": -6.5, "ICOBI": 0.72}}], "lowest_and_highest_added_atom_over_the_starting_top_Å": [-0.14, 2.1], "mean_distance_to_the_nearest_like_added_atom_Å": {"H": 2.3, "Cl": 3.82}, "the_surface's_atoms": [{"atoms": "2 O, bonded to 2 H of the added atoms", "rise_Å": 1.27, "Bader_charge_e": [-1.46, -1.25], "change_of_Löwdin_charge_e": 0.25}, {"atoms": "2 Si, bonded to 1 Cl of the added atoms", "rise_Å": -0.1, "Bader_charge_e": [3.35, 3.29], "change_of_Löwdin_charge_e": -0.17, "back_bonds_an_atom": {"before": 3.0, "kept": 3.0}, "kept_back_bonds": {"to": "O", "length_Å": [1.617, 1.611], "ICOHP_eV": [-9.0, -8.86], "ICOBI": [0.752, 0.756]}}], "broken_back_bonds_in_the_cell": 0, "held_by_hydrogen_bonds_alone": {"H₃O⁺": 2, "HCl": 2, "Cl⁻": 2}}, "levels_eV": {"about": "The edges are the highest filled and lowest empty levels on the mesh, from the vacuum over the top face. The whole slab's are often states of its untreated back. They are a thin slab's, which may be surface states, and aren't the bulk's ionisation energy or electron affinity.", "edges": {"r²SCAN+rVV10": {"before": {"whole_slab": [-8.3, -1.58]}, "after": {"whole_slab": [-7.64, -2.27]}}, "HSE06": {"before": {"whole_slab": [-9.16, -1.4]}, "after": {"whole_slab": [-8.24, -1.99]}}}, "rise_of_the_vacuum_level_over_the_held_atoms'_potential": {"r²SCAN+rVV10": 1.03, "RPBE": 1.04, "rev-vdW-DF2": 1.0, "HSE06": 1.03}}, "other_structures": {"others_that_r²SCAN+rVV10_relaxed_to_within_0.01_to_0.2_eV_a_cell": 7, "some_with_other_sites_or_bonds (which needn't be the next lowest)": [{"r²SCAN+rVV10_energy_above_this_one_eV_a_cell": 0.0, "added_atoms": "5 H bonded to 1 O; 3 Cl bonded to 1 Si; 2 Cl held by hydrogen bonds alone; 1 Cl bonded to 1 H; 1 H bonded to 1 Cl. Broken bonds of the surface's own: 0."}, {"r²SCAN+rVV10_energy_above_this_one_eV_a_cell": 0.45, "added_atoms": "6 Cl bonded to 1 H; 6 H bonded to 1 Cl. Broken bonds of the surface's own: 0."}]}, "structure": {"about": "Relaxed in r²SCAN+rVV10, in Cartesian Å, and without its 56 deepest atoms.", "cell": [[12.857, 0.0, 0.0], [-2.052, 12.692, 0.0], [0.0, 0.0, 28.0]], "added": ["Cl 5.07 3.59 12.43", "Cl 8.48 0.84 12.37", "H 4.23 4.59 12.00", "H 9.56 0.12 11.94", "Cl 8.91 11.78 11.27", "Cl 3.01 5.81 11.24", "H 0.53 3.92 10.83", "H 5.87 10.33 10.79", "H 0.28 2.28 10.66", "H 5.63 8.68 10.64", "Cl 8.84 4.75 10.22", "Cl 1.38 11.10 10.19"], "others": ["O 0.85 3.01 11.13", "O 6.20 9.42 11.09", "H 5.40 12.30 11.08", "H 3.91 2.54 11.07", "H 9.13 9.42 11.00", "H 0.68 5.83 10.89", "H 1.82 2.86 10.88", "H 7.16 9.27 10.84", "H 11.93 0.59 10.47", "H 4.28 7.07 10.45", "O 8.71 8.77 10.41", "O -0.04 5.39 10.39", "O 3.25 2.31 10.37", "O 5.16 11.67 10.35", "O 4.89 7.67 9.91", "O 12.39 1.29 9.91", "Si -0.07 5.94 8.85", "O 4.98 3.61 8.85", "Si 3.61 2.77 8.85", "Si 5.30 12.27 8.84", "Si 9.04 9.13 8.84", "O 8.66 0.52 8.82", "O 10.43 9.94 8.82", "O 1.18 6.95 8.79", "O 11.43 6.71 8.44", "O 6.06 0.42 8.38", "Si 5.07 7.25 8.34", "Si 12.53 0.90 8.33", "O 2.36 3.64 8.33", "Si 8.86 4.12 8.30", "O 7.81 10.01 8.29", "Si 1.43 10.49 8.26", "O 6.01 5.95 8.20", "O 9.79 2.81 8.17", "O -1.43 12.30 8.16", "O 2.37 9.19 8.13", "O 9.14 7.81 7.91", "O 3.75 1.50 7.84", "O 5.44 11.02 7.84", "O 0.04 4.70 7.82", "O 7.37 3.75 7.79", "Si 5.89 4.40 7.79", "Si 9.61 1.25 7.76", "Si -1.54 10.75 7.76", "O -0.05 10.11 7.74", "Si 2.17 7.63 7.73", "O 11.07 0.57 7.71", "O 3.62 6.93 7.70", "O 5.80 8.45 7.56", "O 0.35 2.12 7.54", "Si 10.20 6.70 7.38", "Si 6.49 9.89 7.37", "Si 1.07 3.55 7.37", "Si 4.81 0.39 7.35", "O 9.47 5.26 7.35", "O 2.04 11.64 7.33"]}, "run_times": ["r²SCAN+rVV10 relaxation of the starting surface in our DFT code, with other functionals' single points (112 atoms): 327 s on 16 vCPUs (AMD EPYC).", "r²SCAN+rVV10 relaxations of a gas in our DFT code, with other functionals' single points, 2 runs (2 to 3 atoms): 291 to 800 s each on 8 vCPUs (AMD EPYC).", "relaxations with the treatment undone, on the learned potential PET-MAD-S (1.6): 24 s on 16 vCPUs (AMD EPYC).", "HSE06 single points in our DFT code, from r²SCAN+rVV10's states (112 atoms): 36 s on one H100.", "basin hopping on the learned potentials PET-MAD-XS and PET-MAD-S (1.6), 2 runs (124 atoms): 3,289 to 3,729 s each on 16 vCPUs (AMD EPYC).", "random changes to structures, with no calculation: 9 s on 4 vCPUs (AMD EPYC).", "relaxations with a learned potential, and not DFT, 2 runs (124 atoms): 3 to 43 s each on one shared H100.", "r²SCAN+rVV10 relaxations of a coverage's candidates in our DFT code, with other functionals' single points (124 atoms): 2,519 s on 16 vCPUs (AMD EPYC).", "r²SCAN+rVV10 relaxations of the surfaces that products leave behind, in our DFT code, with other functionals' single points (121 atoms): 898 s on 16 vCPUs (AMD EPYC).", "HSE06 single points in our DFT code, from r²SCAN+rVV10's states (124 atoms): 53 s on one H200."]}